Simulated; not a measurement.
{"formula": "ZrAg", "space_group": "P4/nmm", "property": "surface energy and work function", "of": {"face": "(1 0 1)", "terminations": ["half a plane of Zr, with Zr at 0.65 Å beneath it as cut", "half a plane of Zr, with Ag at 0.79 Å beneath it as cut"]}, "method": {"name": "r²SCAN on a slab", "program": "dft", "known_error": "In our r²SCAN tests, work functions were 0.2 eV too low on average and up to 0.7 (37 faces of 16 crystals), and five elements' mean surface energies within 21% of measurement; compounds' are untested."}, "notes": ["The surface stress is rough: in our test on one face of a metal, it went from 0.8 to 1.9 N/m with the mesh and the thickness.", "The cut leaves half of one plane on each side, and a face that ends in a whole plane can have very different values.", "The cut breaks 23.1 Zr–Ag (2.94 to 3.51 Å), 15.4 Zr–Zr (3.11 to 3.48 Å) and 7.7 Ag–Ag (2.88 Å) bonds per nm², for the two new faces together.", "The slab's two sides differ, so its energy and stress are their means, and any pair of numbers is in the order of the terminations.", "The slab is bare and stoichiometric. A learned potential (PET-OMat) chose its cut and starting positions, from which r²SCAN relaxed it, with its middle held. A reconstruction may have been missed, and no other thickness was tried."], "structure": {"origin_choice": 2, "cell": {"a": 3.48, "c": 6.607}, "sites": [["Zr", "2c", 0.25, 0.25, 0.1443], ["Ag", "2c", 0.25, 0.25, 0.6128]], "relaxed_in": "r²SCAN", "starting_structure": "a measured one from the Crystallography Open Database", "slab": {"atoms": 40, "thickness_A": 15.4, "surface_cell": {"a": 3.48, "b": 14.94, "gamma": 90.0}}}, "values": {"mean_surface_energy_J_per_m2": 1.78, "work_function_eV": [3.36, 3.58], "mean_tensile_surface_stress_averaged_over_directions_N_per_m": 1.8, "outer_atoms_move_out_from_slab_middle_A": [{"Zr": -0.16}, {"Zr": -0.26}]}, "ground_state": {"method": "r²SCAN", "program": "dft", "energy_above_hull_meV_per_atom": 0, "magnetic_order": "none"}, "notes_on_the_results": {"notes": ["Another cut of this face gives 1.76 J/m², as the mean of its two sides.", "Another cut of this face gives 1.77 J/m²."]}, "run_times": {"this_property": ["The learned potential PET-OMat, first guess at the structure, which DFT may not use (4 atoms): 9 s on 4 vCPUs (AMD EPYC).", "The learned potential PET-OMat, screening and relaxations of candidate slabs, 3 runs (at most 112 atoms): from 22 s (1 face) to 1.7 min (14 faces) on 16 vCPUs, summing to 2.5 min.", "r²SCAN relaxation in a fixed cell (8 atoms, 121 k-points, cell with vacuum, 3 steps): 17 s on 4 vCPUs (AMD EPYC).", "r²SCAN relaxation in a fixed cell, 5 runs (cell with vacuum, 5 steps): from 19 s (16 atoms, 66 k-points) to 1.7 min (40 atoms, 33 k-points) on 16 vCPUs (AMD EPYC), summing to 4.6 min.", "r²SCAN single point, 6 runs: from 12 s (4 atoms, 2,560 k-points) to 45 s (8 atoms, 1,408 k-points) on 4 vCPUs (AMD EPYC), summing to 2.8 min.", "r²SCAN single point, 5 runs (cell with vacuum): from 21 s (16 atoms, 144 k-points) to 1.9 min (40 atoms, 64 k-points) on 16 vCPUs (AMD EPYC), summing to 5.5 min.", "Together these used 3.6 vCPU-hours.", "These runs were for 6 cuts of its faces together."]}}